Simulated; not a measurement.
{"material": "amorphous SiO₂/largely crystalline HfO₂ with an oxide layer of 50% Ti and 50% U", "family": "dipole layers between amorphous silica and largely crystalline hafnia", "design": {"dopant": "U", "codopant": "Ti", "share": 50}, "added_cations_1e14_per_cm2": {"Ti": 3.63, "U": 3.63}, "method": "Learned potentials made this structure. NEP89 quenched the two films, and PET-MAD relaxed them, and then, with every mass set to 25 u, melted the middle of the stack at 5000 K, held it at 3200 K for 4.5 ps, cooled it to 1400 K in 9 ps and then to 100 K, and relaxed it. r²SCAN at 500 eV (PAW, Γ point, dipole correction) then relaxed it for up to 12 steps, towards 0.12 eV/Å. Atoms tagged 0 stayed where the potentials put them, and those tagged 2 moved as one body. The undoped stacks' and crystalline oxides' values were calculated beforehand in the DFT code, with the same PAW files. A threshold shift is the vacuum step of a blank, which is the same stack with a layer of HfO₂, less this stack's.", "check_against_measurements": "This method missed its check: for six elements, differences between mean shifts were 0.32 V off, where 0.25 was allowed and predicting no change gives 0.44. That supports a large change's direction, and not its size. The other quantities are unchecked. Measured with Ti alone, in other stacks: about +0.25 V for 1 nm of its oxide (Maeng et al., Applied Physics Letters 96, 082905, 2010). No measured shift was compared for U.", "limits": "There is no silicon channel, gate metal or fixed charge, and the layer was put at the interface by hand. The potentials have no explicit long-range electrostatics. PET-MAD's energies favour large dipoles more than r²SCAN's do, so it probably exaggerates differences between layers. The slab's free faces can set its gap. The melt's height is fixed by an assumed volume for each oxide, which the added thickness mostly repeats.", "note": "This is one small glass. Its step scatters from glass to glass by 0.6 to 1.2 V, depending on the layer, so only the mean of many is a prediction. A state's shares are as the DFT code divides it among the atoms, and another division would give other shares.", "zero_of_the_shifts": "The blank only adds HfO₂ to HfO₂, which should shift nothing, yet its vacuum step lies 0.26 ± 0.05 V from that of the stack with no layer, for an unknown cause. So the zero of these shifts is unsure by about that much, and those from the blank were mostly more negative than the measured ones. This layer's mean shift is negative from the blank and positive from the stack with no layer, so the calculation doesn't show which way it moves a threshold.", "threshold_shift_of_all_cells_V": {"mean": -0.193, "standard_error": 0.068, "cells": 116, "mean_from_the_stack_with_no_layer": 0.072}, "r2SCAN": {"vacuum_step_hafnia_less_silica_eV": -1.221, "slab_gap_eV": 1.57, "highest_filled_state_shares": {"Si": 0.0, "O": 0.95, "Hf": 0.05, "U": 0.0, "Ti": 0.0}, "lowest_empty_state_shares": {"Si": 0.0, "O": 0.11, "Hf": 0.0, "U": 0.89, "Ti": 0.0}, "threshold_shift_V": -0.574, "largest_force_left_eV_per_angstrom": 0.088, "dopants": {"Ti": {"effective_coordination_number": 3.97, "oxygen_bond_angstrom": 1.84, "share_of_its_oxygens_on_Si": 0.35, "share_of_its_oxygens_on_Hf": 0.35}, "U": {"effective_coordination_number": 4.64, "oxygen_bond_angstrom": 2.022, "share_of_its_oxygens_on_Si": 0.15, "share_of_its_oxygens_on_Hf": 0.45}}, "Si_O_Si_bridges": 43, "oxygens_on_one_Si": 10, "O_O_bonds": 0}, "structure_from_the_learned_potentials": {"cell_angstrom": [10.5, 10.5, 30.0], "elements": "Si O O Si O O Si O O O O O O O O O O O Si Si O Si O O O O Si Si O O Si O O Si Si O Si O Si Si O O O O Si Si O O O O O O O Si Si O O O Si Si Si O O Si O O O Si O O O Si O O O O Hf O O O O Hf O O O O Hf O O O O O O Hf O Hf O O Hf O O O O Hf Hf Hf Hf Hf O Hf Hf Hf Hf O Hf Hf Hf O Hf O O O O Hf O Hf O O O O O O O O O O Hf O O Hf O Hf O O O O O O U O Ti O O O U O O U O O O O O Ti O O O U Ti O O Ti", "tags": "0010011010001101100100001001101110110010011110000110110111001001011101011112112111121122221212222122122211212111212211221112211122121222112221121111111111111111111111111111", "positions_angstrom": [[9.808, 4.388, 6.226], [6.827, 3.411, 8.02], [4.963, 8.362, 14.039], [0.954, 9.727, 6.674], [6.502, 7.398, 5.678], [5.014, 6.783, 10.0], [3.024, 4.515, 9.406], [2.878, 5.903, 8.582], [8.663, 7.523, 10.006], [0.759, 0.532, 5.688], [5.803, 4.938, 6.23], [9.678, 7.114, 7.682], [3.253, 7.64, 12.056], [4.175, 1.101, 11.718], [9.866, 4.404, 7.841], [3.04, 8.324, 9.493], [6.296, 1.474, 18.669], [4.779, 7.23, 7.515], [6.358, 0.833, 6.662], [8.458, 0.115, 11.306], [8.28, 4.0, 5.832], [10.03, 7.358, 6.118], [0.396, 3.266, 5.734], [7.738, 0.859, 7.56], [6.137, 4.545, 10.468], [0.888, 8.255, 5.992], [6.811, 3.658, 6.424], [9.959, 6.961, 10.858], [2.201, 9.933, 11.393], [4.859, 0.7, 7.378], [0.045, 4.245, 9.31], [9.54, 6.737, 12.408], [6.152, 2.414, 12.761], [3.263, 0.778, 7.812], [5.829, 3.438, 9.307], [3.519, 4.847, 10.935], [3.914, 7.117, 8.858], [10.159, 9.804, 7.696], [5.77, 1.435, 11.545], [6.037, 6.415, 6.873], [4.265, 3.652, 8.839], [0.052, 3.025, 13.212], [5.975, 2.025, 10.045], [1.606, 3.79, 9.234], [5.014, 5.563, 11.065], [0.844, 1.93, 6.539], [7.196, 6.24, 8.032], [6.655, 10.052, 5.681], [10.175, 5.834, 5.552], [1.49, 1.837, 11.458], [10.425, 5.626, 10.101], [2.39, 1.992, 7.102], [0.788, 7.898, 10.855], [2.747, 0.88, 10.98], [7.415, 8.677, 6.075], [8.966, 9.297, 12.089], [9.92, 3.181, 10.38], [3.064, 0.977, 9.399], [9.21, 0.554, 8.208], [8.287, 7.394, 8.45], [10.452, 2.39, 11.685], [6.299, 2.237, 5.817], [8.869, 8.301, 5.431], [2.328, 8.391, 10.972], [10.222, 1.77, 7.738], [3.359, 6.261, 14.365], [6.851, 0.202, 11.508], [4.201, 7.131, 13.293], [7.6, 8.695, 7.717], [8.939, 0.237, 9.757], [2.43, 9.941, 7.342], [5.378, 0.724, 17.555], [1.198, 0.212, 18.898], [8.281, 3.055, 19.459], [7.863, 5.558, 18.925], [6.255, 9.007, 24.558], [6.347, 4.078, 19.466], [2.769, 2.606, 20.619], [2.757, 9.01, 24.56], [5.803, 9.836, 16.798], [4.508, 3.289, 19.071], [9.658, 3.895, 15.13], [9.735, 0.529, 20.867], [4.502, 6.605, 22.556], [2.836, 0.134, 20.897], [10.158, 7.108, 15.521], [4.5, 2.607, 24.132], [9.753, 6.568, 24.517], [1.004, 9.329, 22.747], [2.754, 3.755, 24.569], [4.08, 0.411, 18.55], [6.251, 1.314, 24.503], [1.244, 7.778, 13.756], [2.754, 10.444, 23.026], [0.996, 1.359, 22.547], [6.256, 10.445, 23.03], [4.5, 1.354, 22.546], [2.764, 5.412, 20.752], [9.755, 10.449, 23.033], [9.755, 9.012, 24.564], [9.777, 5.478, 20.841], [4.505, 9.327, 22.741], [8.004, 1.358, 22.55], [4.505, 7.861, 24.136], [1.088, 1.417, 20.472], [7.746, 1.24, 20.333], [1.001, 2.607, 24.137], [4.613, 1.584, 20.366], [6.248, 3.756, 24.559], [1.079, 6.799, 20.382], [7.946, 6.891, 20.479], [9.687, 4.439, 18.992], [8.007, 7.861, 24.137], [6.275, 5.43, 20.977], [6.252, 5.195, 23.036], [2.752, 5.196, 23.042], [4.645, 6.952, 20.412], [3.427, 4.866, 17.168], [1.004, 7.863, 24.142], [9.752, 1.316, 24.507], [0.134, 10.253, 14.094], [5.075, 5.766, 18.821], [1.019, 5.493, 18.84], [9.754, 5.198, 23.043], [8.007, 6.607, 22.555], [2.776, 9.403, 19.258], [8.278, 10.388, 18.842], [6.138, 0.181, 20.955], [8.004, 4.081, 22.75], [8.008, 9.33, 22.744], [10.197, 9.74, 16.782], [2.754, 6.568, 24.513], [5.269, 6.112, 12.551], [2.75, 1.314, 24.498], [1.003, 4.082, 22.755], [6.257, 6.565, 24.507], [4.297, 6.71, 17.16], [10.389, 2.139, 15.703], [4.499, 4.078, 22.744], [8.002, 2.609, 24.137], [9.751, 3.758, 24.569], [2.555, 4.025, 19.168], [0.592, 3.055, 19.457], [1.0, 6.61, 22.559], [2.459, 7.331, 16.536], [6.337, 7.965, 20.46], [4.606, 3.595, 14.658], [1.126, 4.734, 15.231], [9.91, 9.374, 18.547], [6.052, 6.959, 16.246], [6.227, 9.223, 15.089], [2.797, 7.97, 20.736], [7.932, 8.419, 14.837], [5.08, 1.818, 16.352], [8.153, 6.601, 16.319], [8.382, 7.789, 17.764], [2.435, 1.683, 14.64], [9.866, 8.383, 13.746], [4.174, 8.082, 18.614], [1.174, 8.174, 18.793], [9.643, 8.045, 20.296], [8.196, 5.485, 14.801], [9.295, 1.312, 12.011], [6.219, 2.22, 14.597], [2.234, 2.695, 17.392], [7.774, 2.888, 15.023], [6.416, 0.353, 14.444], [3.225, 3.221, 15.89], [0.696, 1.46, 14.311], [6.223, 2.736, 20.931], [9.373, 4.662, 16.971], [1.648, 6.546, 15.176]]}, "structure_after_r2SCAN": {"cell_angstrom": [10.5, 10.5, 30.0], "elements": "Si O O Si O O Si O O O O O O O O O O O Si Si O Si O O O O Si Si O O Si O O Si Si O Si O Si Si O O O O Si Si O O O O O O O Si Si O O O Si Si Si O O Si O O O Si O O O Si O O O O Hf O O O O Hf O O O O Hf O O O O O O Hf O Hf O O Hf O O O O Hf Hf Hf Hf Hf O Hf Hf Hf Hf O Hf Hf Hf O Hf O O O O Hf O Hf O O O O O O O O O O Hf O O Hf O Hf O O O O O O U O Ti O O O U O O U O O O O O Ti O O O U Ti O O Ti", "tags": "0010011010001101100100001001101110110010011110000110110111001001011101011112112111121122221212222122122211212111212211221112211122121222112221121111111111111111111111111111", "positions_angstrom": [[9.808, 4.388, 6.226], [6.827, 3.411, 8.02], [4.995, 8.503, 13.77], [0.954, 9.727, 6.674], [6.502, 7.398, 5.678], [5.011, 6.753, 9.995], [3.022, 4.513, 9.402], [2.878, 5.903, 8.582], [8.659, 7.502, 10.01], [0.759, 0.532, 5.688], [5.803, 4.938, 6.23], [9.678, 7.114, 7.682], [3.176, 7.546, 12.034], [4.161, 1.088, 11.698], [9.866, 4.404, 7.841], [3.06, 8.332, 9.489], [6.217, 1.561, 18.301], [4.779, 7.23, 7.515], [6.358, 0.833, 6.662], [8.437, 0.094, 11.29], [8.28, 4.0, 5.832], [10.03, 7.358, 6.118], [0.396, 3.266, 5.734], [7.738, 0.859, 7.56], [6.139, 4.509, 10.47], [0.888, 8.255, 5.992], [6.811, 3.658, 6.424], [9.956, 6.953, 10.867], [2.214, 9.9, 11.4], [4.859, 0.7, 7.378], [0.038, 4.248, 9.292], [9.602, 6.773, 12.436], [6.165, 2.462, 12.584], [3.263, 0.778, 7.812], [5.824, 3.424, 9.292], [3.518, 4.827, 10.935], [3.914, 7.117, 8.858], [10.159, 9.804, 7.696], [5.748, 1.403, 11.451], [6.037, 6.415, 6.873], [4.265, 3.652, 8.839], [-0.007, 3.154, 13.001], [5.936, 1.972, 9.952], [1.6, 3.795, 9.246], [5.016, 5.533, 11.058], [0.844, 1.93, 6.539], [7.196, 6.24, 8.032], [6.655, 10.052, 5.681], [10.175, 5.834, 5.552], [1.434, 1.783, 11.42], [10.394, 5.579, 10.158], [2.39, 1.992, 7.102], [0.78, 7.888, 10.777], [2.73, 0.849, 10.969], [7.415, 8.677, 6.075], [8.928, 9.292, 12.106], [9.855, 3.111, 10.238], [3.048, 0.967, 9.396], [9.21, 0.554, 8.208], [8.287, 7.394, 8.45], [10.399, 2.383, 11.554], [6.299, 2.237, 5.817], [8.869, 8.301, 5.431], [2.31, 8.368, 10.947], [10.222, 1.77, 7.738], [3.508, 6.459, 14.502], [6.824, 0.169, 11.443], [4.226, 7.183, 13.229], [7.6, 8.695, 7.717], [8.946, 0.212, 9.754], [2.43, 9.941, 7.342], [5.291, 0.756, 17.243], [1.11, 0.243, 18.442], [8.2, 3.052, 19.135], [7.736, 5.505, 18.449], [6.159, 8.977, 24.154], [6.244, 4.04, 19.073], [2.669, 2.598, 20.261], [2.661, 8.98, 24.156], [5.74, 9.856, 16.55], [4.4, 3.299, 18.713], [9.626, 4.001, 14.846], [9.653, 0.439, 20.408], [4.406, 6.575, 22.152], [2.716, 0.11, 20.488], [10.086, 6.936, 15.31], [4.404, 2.577, 23.728], [9.657, 6.538, 24.113], [0.908, 9.299, 22.343], [2.658, 3.725, 24.166], [3.996, 0.434, 18.21], [6.155, 1.284, 24.099], [1.254, 7.903, 13.761], [2.658, 10.414, 22.623], [0.9, 1.329, 22.143], [6.16, 10.415, 22.626], [4.404, 1.324, 22.142], [2.704, 5.404, 20.383], [9.659, 10.419, 22.629], [9.659, 8.982, 24.161], [9.63, 5.448, 20.453], [4.409, 9.297, 22.337], [7.908, 1.328, 22.147], [4.409, 7.831, 23.733], [1.024, 1.397, 20.075], [7.652, 1.248, 19.953], [0.905, 2.577, 23.733], [4.511, 1.594, 20.016], [6.152, 3.726, 24.156], [0.946, 6.838, 20.034], [7.849, 6.887, 20.052], [9.618, 4.398, 18.68], [7.91, 7.831, 23.733], [6.188, 5.417, 20.558], [6.156, 5.165, 22.632], [2.656, 5.166, 22.638], [4.564, 6.933, 20.014], [3.259, 4.893, 16.892], [0.908, 7.833, 23.738], [9.656, 1.286, 24.104], [0.187, 10.309, 13.891], [5.024, 5.78, 18.385], [0.916, 5.514, 18.524], [9.658, 5.168, 22.639], [7.911, 6.577, 22.151], [2.683, 9.386, 18.848], [8.268, 10.601, 18.282], [6.055, 0.171, 20.528], [7.908, 4.051, 22.346], [7.912, 9.3, 22.34], [10.006, 9.385, 16.37], [2.658, 6.538, 24.109], [5.26, 6.107, 12.539], [2.654, 1.284, 24.094], [0.907, 4.052, 22.351], [6.161, 6.535, 24.104], [4.179, 6.724, 16.768], [10.328, 2.246, 15.448], [4.403, 4.048, 22.341], [7.906, 2.579, 23.733], [9.655, 3.728, 24.165], [2.454, 4.052, 18.837], [0.523, 3.038, 19.074], [0.904, 6.58, 22.155], [2.241, 7.352, 16.477], [6.243, 7.954, 20.104], [4.611, 3.698, 14.448], [1.163, 4.726, 14.946], [9.802, 9.449, 18.251], [6.012, 7.083, 15.987], [6.242, 9.297, 14.87], [2.702, 7.957, 20.322], [7.923, 8.43, 14.756], [4.982, 1.819, 16.021], [8.012, 6.576, 16.263], [8.251, 7.802, 17.73], [2.396, 1.738, 14.336], [9.852, 8.451, 13.811], [4.106, 8.098, 18.225], [0.996, 8.242, 18.481], [9.57, 8.013, 20.035], [7.945, 5.506, 14.742], [9.265, 1.313, 11.985], [6.226, 2.281, 14.404], [2.199, 2.64, 17.045], [7.762, 2.965, 14.84], [6.534, 0.425, 14.264], [3.176, 3.254, 15.593], [0.646, 1.534, 14.068], [6.129, 2.728, 20.57], [9.399, 4.722, 16.686], [1.57, 6.562, 15.071]]}, "run_times": ["melt and quench of 2 cells with the learned potential PET-MAD, 64 runs (172 atoms): 2,239 to 7,518 s each on 4 vCPUs (AMD EPYC, Intel Xeon).", "r²SCAN relaxation, 127 runs (172 atoms): 419 to 7,161 s each on 16 vCPUs (AMD EPYC, Intel Xeon).", "HSE06 single point, 3 runs (172 atoms): 728 to 854 s each on 16 vCPUs (AMD EPYC)."]}